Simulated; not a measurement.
{"formula": "Ni2FeSe3", "space_group": "P2_1/m", "property": "electric field gradients and quadrupole couplings", "method": {"name": "r²SCAN+rVV10", "program": "our DFT code", "known_error": "In our tests on 74 crystals, none a known magnet or with a U, 83 quadrupole couplings lay typically 10% from the measured ones, but small ones can be far off, and in four salts with nearly degenerate d orbitals Fe's Mössbauer splittings were mostly 1.6 to 3 times too large."}, "notes": ["The gradients are for atoms at rest. Vzz is the tensor's principal value of largest size. A coupling is the size of eQVzz/h, for the isotope's tabulated quadrupole moment Q (Stone, IAEA, INDC(NDS)-0833, 2021). A site's number counts its element's sites in the structure's order.", "The gradients are those of the magnetic state, whose order, uneven filling of the orbitals or slight distortion can give a site a gradient or an asymmetry that the structure's symmetry forbids. Where it makes a site's atoms differ, the largest is given. An NQR line leaves out the hyperfine field of that order, which would split it.", "The remaining notes are on the crystal's structure and ground state.", "Without a U, r²SCAN+rVV10 can turn an insulating sulfide or selenide with moments into a metal, as r²SCAN did GaV₄S₈ in our tests, though most such metals had no gap in HSE06 either.", "r²SCAN+rVV10 can give a metal moments that are too large, or that the real one lacks, and can choose the wrong order."], "caution": "Some of these results are doubtful; see the notes after them.", "structure": {"cell": {"a": 6.745, "b": 3.524, "c": 9.28, "beta": 102.71}, "sites": [["Ni", "2e", 0.0565, 0.25, 0.4246], ["Ni", "2e", 0.5976, 0.25, 0.0869], ["Fe", "2e", 0.219, 0.25, 0.7077], ["Se", "2e", 0.5705, 0.25, 0.8286], ["Se", "2e", 0.7231, 0.25, 0.4925], ["Se", "2e", 0.9502, 0.25, 0.1694]], "relaxed_in": "r²SCAN+rVV10", "starting_structure": "a calculated one from the Alexandria database"}, "values": {"sites": {"Ni1": {"Vzz_1e21_V_per_m2": 2.36, "asymmetry": 0.08, "Vzz_axis": "at 49° to its shortest bond (to Se)", "isotope": "61Ni", "quadrupole_coupling_size_MHz": 9.23, "highest_NQR_line_MHz": 4.62}, "Ni2": {"Vzz_1e21_V_per_m2": 2.39, "asymmetry": 0.25, "Vzz_axis": "at 51° to its shortest bond (to Se)", "isotope": "61Ni", "quadrupole_coupling_size_MHz": 9.37, "highest_NQR_line_MHz": 4.73}, "Fe": {"Vzz_1e21_V_per_m2": -4.15, "asymmetry": 0.09}, "Se1": {"Vzz_1e21_V_per_m2": -7.1, "asymmetry": 0.24}, "Se2": {"Vzz_1e21_V_per_m2": -9.69, "asymmetry": 0.07}, "Se3": {"Vzz_1e21_V_per_m2": -5.91, "asymmetry": 0.56}}}, "ground_state": {"method": "r²SCAN+rVV10", "program": "our DFT code", "energy_above_hull_meV_per_atom": 83, "magnetic_order": "ferrimagnetic"}, "notes_on_the_results": {"notes": ["By Löwdin's projections, Ni1's d orbitals hold 8.84 electrons, and dxy + dx²−y² − (dxz + dyz)/2 − dz² is +0.07, with z along the axis of Vzz; Ni2's d orbitals hold 8.82 electrons, and dxy + dx²−y² − (dxz + dyz)/2 − dz² is +0.07, with z along the axis of Vzz. These counts move charge from anions to cations, so they compare only between sites with like neighbours, and to about 0.03 electron. A positive imbalance makes Vzz more positive, but uneven p orbitals, which aren't counted, often outweigh it.", "The gradient at Ni1 and Ni2 is less sure than the known error says. In our repeats of gradients over 0.3 × 10²¹ V/m² that passed our other checks, our DFT code's and VASP's sizes differed by over a quarter at 17 of 48 sites of Ni and 12 of 44 of Ir, against 4% of all others.", "At Fe, Se1, Se2 and Se3, a coarser mesh of k-points may change the gradient by up to a quarter, or by 0.04 × 10²¹ V/m² where it is small."]}, "run_times": {"this_property": ["Our DFT code, r²SCAN+rVV10 single point with electric field gradients, 2 runs (12 atoms, spin-polarised): 1.7 min (400 k-points) and 3.4 min (840 k-points) on 16 vCPUs (AMD EPYC).", "Our DFT code, r²SCAN+rVV10 single point (12 atoms, 480 k-points, spin-polarised): 2.0 min on 16 vCPUs (AMD EPYC).", "Together these used 1.9 vCPU-hours."]}}